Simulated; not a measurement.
{"property": "capture of carriers at a defect's level", "host": "monoclinic ZrO₂", "formula": "ZrO2", "space_group": "P2_1/c", "defect": "Sn on a site of Zr", "symbol": "Sn_Zr", "level": "(0/-1)", "series": ["Capture at the levels of Sn_Zr in monoclinic ZrO₂", "Capture at the (0/-1) level of Sn_Zr in monoclinic ZrO₂, alone and with a neighbouring defect", "Capture at the (0/-1) level of defects on a site of Zr in monoclinic ZrO₂", "Capture at the (0/-1) level of Sn on a cation's site, in several hosts"], "method": "Every value is calculated by DFT, and not measured, in our plane-wave PAW DFT code. Each is under its method's name: the screened hybrid HSE06; DD-r²SCAN, which is r²SCAN with a share of 1/ε∞ = 0.206 of unscreened exact exchange; the middle-range hybrid HISS; or plain r²SCAN, whose gap is too narrow. The cell has 144 sites, on r²SCAN's lattice, with one mean-value k-point and smooth cutoffs centred on 510 eV (HSE06 and HISS) and 540 eV (DD-r²SCAN and r²SCAN). Each charge's start came from a search of many sites, shapes and spins in r²SCAN and HSE06. HSE06 relaxed those starts. To find two states that a downhill path joins, one charge's structure is then given the other charge and relaxed. Each method relaxed both states at those spins, and followed each along the line through the minima, with closed shells kept unpolarised. Lower electronic states were searched for at both minima's structures, and not at the other points. The points take a looser SCF tolerance than the default, which moved a test's energy by under 0.2 meV. Where the carrier leaves its orbital on the defect, the difference of the two curves is extended as a straight line. Levels have Kumagai and Oba's correction (Phys. Rev. B 89, 195205), and count from that method's own band edges. The ions beyond the cell are added, as a second vibration that a point charge displaces, to the relaxation energies, Huang–Rhys factors, light, barriers and cross-sections. Cross-sections follow Alkauskas, Yan and Van de Walle (Phys. Rev. B 90, 075202), on each method's anharmonic curves. All take HSE06's electron–phonon coupling with the bands within 26 meV of the edge, uncorrected for the cell's charge, and a point charge's Sommerfeld factor at HSE06's harmonic mean mass. That analysis is by our own code. There is no spin–orbit coupling, dispersion term, vibrational entropy or narrowing of the gap by vibrations.", "lab_check": {"result": "This kind missed most of the marks that were set before it was compared with measurements. Only its levels passed. The figures are HSE06's, mostly for Si, Ge and GaN, and no gate oxide or silicon nitride was checked.", "levels": "Passed in HSE06 and DD-r²SCAN, and missed in the other two. 55 of 57 were found, and missed by 0.13 eV on average (10% of the gap), and by up to 0.67. DD-r²SCAN's missed by 0.13, HISS's by 0.18 and r²SCAN's by 0.28. Differences within a host missed by 0.14 eV, which is 90% of their mean size, though those over 0.2 eV had the right sign in 93% of pairs. The only three in oxides (Ga₂O₃ and ZnO) were all about 0.4 eV too shallow (34 to 71% of their depth). HSE06's gaps of GaN and AlN are 8% too narrow, and the other hybrids' 5 to 16% too wide. Oxides' gaps may be further off.", "relaxation_energies": "Missed. 20 were too large by 0.17 eV on average (53% of the measured mean), as an offset and not a factor, and the other hybrids' were larger still. In GaN about 0.07 eV of that comes from how the measured ones are defined. Changes within a host were good to 28%, and those over 0.1 eV had the right sign in 96% of pairs. Ten phonon energies were 37% too low, largely as they leave out the ions beyond the cell.", "light": "Missed. All 16 energies were too low, by 0.45 eV on average (17%; DD-r²SCAN's missed by 12% and HISS's by 11%) and by up to 1.3 in ZnO, though changes over 0.2 eV within a host all had the right sign. Ten widths in GaN were within 11% on average, but their order was unreliable.", "cross_sections": "Missed badly. 30 of 44 got a value. The 16 that release under three times their relaxation energy were off by a median factor of 10, and by up to 10⁵. The other 14 were off by a median factor of about 6,000, and by up to 10¹⁰ or more, nearly all too low, as were all 7 at attractive centres.", "barriers": "Missed. The cross-sections' own had a value for only 11, which missed by 0.02 eV on average, or as much as their size. Of the 16 classical barriers on the curves, 8 were under 0.1 eV, and the rest were 0.12 to 2.3 eV. So a high barrier or a small cross-section here doesn't show that the real capture is slow."}, "known_error": "A random sample, of 69 levels of 25 defects, was repeated in HSE06 in a cell about twice as large, at one k-point. In gaps over 2 eV the levels moved by 0.3% of the gap on average, the relaxation energies by 1.5% of their mean and the barriers by 5% of theirs. In narrower gaps those were 1.3%, 7% and 27%, the last mostly in a few cases. Cross-sections typically moved under twofold, but at worst by over 10⁵ (in Ge). By the later, fuller set of those repeats, about one in nine distances between the minima, and one in seven Huang–Rhys factors, moved by 10% or more. Searching 26 crossings in all coordinates changed their barriers by about 20% of their mean, and lowered 5 by over 0.1 eV. In a small cell, VASP's HSE06 repeated 172 sums of the two relaxation energies to 0.3% of their mean in the wider gaps, and to 0.5% in the narrower. In one more it ended in another electronic state, and was 55% higher. A barrier that rests on an extended curve is rough. Searching 47 defects again, with three times the random moves, found a state that was over 0.1 eV lower at 5 of their 154 stable charges (3%), all in oxides.", "definitions": "Q is the mass-weighted distance along the straight line from the higher charge's minimum (x = 0) to the lower's (x = 1). A charge's relaxation energy is its energy at the other's structure above its own minimum. Its phonon energy is from the cell's curvature along Q about that minimum, and its Huang–Rhys factor counts the phonons in its relaxation. A barrier on the curves is the least classical energy at which the two states meet, with the carrier at its band's edge. Tunnelling or a crossing off the line can make a real activation energy far lower, and a repulsive centre's field adds to it. Marcus's is (released − λ)²/4λ, for the mean relaxation energy λ, where the two are within twofold. A capture is inverted if it releases more than the final charge's relaxation energy. Light's energies are vertical ones, between the level and that band's edge. They're given where they lie in the gap and both charges keep the carrier on the defect, and don't show that it glows. A width is at half height, for a Gaussian. It takes one vibration along the line for all those in the cell, and so is narrower than they would give wherever soft and stiff ones both take part. A cross-section is for direct capture by many phonons alone, into one final structure, and is the coefficient over √(3kT/m), with the density-of-states mass. It leaves out capture through excited or hydrogen-like states, other vibrations, Auger capture and light, so a real one can be far larger. The carrier is taken to be in its band, though many oxides trap holes by themselves. A host's atom between the sites, with an empty site beside it, has sometimes just swung aside by about 1 Å, with its bonds whole. A small v is a vacancy.", "notes_with_values_in_HSE06_unless_they_name_another_method": ["In this host HSE06 traps a hole with no defect, about 0.18 eV from its band's edge. So a defect binds one only by as much as its level is deeper than that.", "Some of these results are doubtful; see the notes after them."], "band_gap_eV": {"HSE06": 5.29, "DD-r²SCAN": 6.01, "HISS": 6.14, "r²SCAN": 4.15}, "level_above_valence_band_eV": {"HSE06": 4.63, "DD-r²SCAN": 5.16, "HISS": 5.42, "r²SCAN": 3.9}, "distance_between_the_minima_u½Å": {"HSE06": 1.95, "DD-r²SCAN": 2.01, "HISS": 2.18, "r²SCAN": 1.66}, "longest_move_of_an_atom_Å": {"HSE06": 0.21, "DD-r²SCAN": 0.22, "HISS": 0.24, "r²SCAN": 0.16}, "part_of_each_relaxation_energy_from_ions_beyond_the_cell_eV": 0.27, "states": [{"charge": 0, "net_spin_μB": 0, "structure_in_HSE06": "One Sn lies on a 7-fold site of Zr, with 7 O at 2.03 to 2.45 Å.", "relaxation_energy_eV": {"HSE06": 1.29, "DD-r²SCAN": 1.38, "HISS": 1.52, "r²SCAN": 1.05}, "phonon_energy_meV": {"HSE06": 52, "DD-r²SCAN": 53, "HISS": 53, "r²SCAN": 52}, "Huang_Rhys_factor": {"HSE06": 23.0, "DD-r²SCAN": 24.0, "HISS": 27.0, "r²SCAN": 18.0}}, {"charge": -1, "net_spin_μB": 1, "structure_in_HSE06": "One Sn lies on a 7-fold site of Zr, with 7 O at 2.07 to 2.53 Å.", "relaxation_is_a_rough_one_from_an_extended_curve_in": "HSE06, DD-r²SCAN, HISS and r²SCAN", "relaxation_energy_eV": {"HSE06": 0.92, "DD-r²SCAN": 0.93, "HISS": 1.09, "r²SCAN": 0.75}, "phonon_energy_meV": {"HSE06": 41, "DD-r²SCAN": 41, "HISS": 41, "r²SCAN": 38}, "Huang_Rhys_factor": {"HSE06": 19.0, "DD-r²SCAN": 19.0, "HISS": 23.0, "r²SCAN": 16.0}}], "electron_capture": {"reaction": "Sn_Zr(0) + e⁻ → Sn_Zr(-1)", "centre": "neutral", "energy_released_eV": {"HSE06": 0.66, "DD-r²SCAN": 0.85, "HISS": 0.72, "r²SCAN": 0.25}, "barrier_rests_on_an_extended_curve_in": "HSE06, DD-r²SCAN, HISS and r²SCAN", "barrier_on_the_curves_eV": {"HSE06": 0.03, "DD-r²SCAN": 0.0, "HISS": 0.04, "r²SCAN": 0.09}, "Marcus's_barrier_eV": {"HSE06": 0.05, "DD-r²SCAN": 0.02, "HISS": 0.06, "r²SCAN": 0.12}, "absorbed_light_that_frees_the_carrier_eV": {"HSE06": 1.95, "DD-r²SCAN": 2.23, "HISS": 2.24, "r²SCAN": 1.31}, "doubts_on_the_cross_section": "A value over 1.4e-14 cm² passes what s-wave scattering allows at 300 K, so it only shows that the capture is very fast.", "direct_multiphonon_cross_section_at_300_K_cm²": {"HSE06": 6.3e-14, "DD-r²SCAN": 1.4e-13, "HISS": 4.3e-14, "r²SCAN": 4.3e-15}, "its_range_among_the_hybrids_in_decades": 0.5, "in_HSE06": {"coupling_eV_per_u½Å": 0.094, "coupling_taken_at": "Sn_Zr(-1)", "Sommerfeld_factor_at_300_K": 1.0, "coefficient_at_300_K_cm³_per_s": 4.2e-07, "cross_section_cm²": {"150 K": 9e-14, "450 K": 5.1e-14}, "its_activation_energy_near_300_K_eV": -0.01}}, "hole_capture": {"reaction": "Sn_Zr(-1) + h⁺ → Sn_Zr(0)", "centre": "attractive", "energy_released_eV": {"HSE06": 4.63, "DD-r²SCAN": 5.16, "HISS": 5.42, "r²SCAN": 3.9}, "barrier_on_the_curves_eV": {"HSE06": "over 2.5", "DD-r²SCAN": "over 2.5", "HISS": "over 2.5"}, "Marcus's_barrier_eV": {"HSE06": "over 2.5", "DD-r²SCAN": "over 2.5", "HISS": "over 2.5", "r²SCAN": "over 2.5"}, "emitted_light_eV": {"HSE06": 3.34, "DD-r²SCAN": 3.78, "HISS": 3.9, "r²SCAN": 2.85}, "its_width_at_0_K_eV": {"HSE06": 0.62, "DD-r²SCAN": 0.64, "HISS": 0.66, "r²SCAN": 0.6}, "doubts_on_the_cross_section": "In HSE06 the capture releases over three times its relaxation energy, where one vibration gives far too little, and other routes usually take over. An attractive centre often captures much faster through its hydrogen-like states.", "direct_multiphonon_cross_section_at_300_K_cm²": {"HSE06": "under 1e-24", "DD-r²SCAN": "under 1e-24", "HISS": "under 1e-24", "r²SCAN": "under 1e-24"}, "in_HSE06": {"coupling_eV_per_u½Å": 0.0066, "coupling_taken_at": "Sn_Zr(-1)", "Sommerfeld_factor_at_300_K": 13.0}}, "agreement_between_methods": {"the_level_lies": {"in the gap's upper half": "HSE06, DD-r²SCAN, HISS and r²SCAN"}, "the_lower_barrier_on_the_curves_is": {"the electron's": "HSE06, DD-r²SCAN, HISS and r²SCAN"}, "the_electron's_capture_is": {"not inverted": "HSE06, DD-r²SCAN, HISS and r²SCAN"}, "the_hole's_capture_is": {"inverted": "HSE06, DD-r²SCAN, HISS and r²SCAN"}, "range_of_λ_among_the_hybrids_as_percent_of_its_mean": 16}, "atoms_in_HSE06": {"orbital_that_takes_the_carrier": "By Löwdin's projections at x = 0.5 and one k-point, which can make like atoms differ, it has 40% on Sn1 (mostly s) and 5% on O3 (mostly p), and 5% on the half of the atoms that is furthest from the defect.", "bonds_and_near_distances_that_change_most_Å_from_0_to_-1": ["O3–Sn1 2.095 → 2.327", "O4–Sn1 2.115 → 2.336", "O3–Zr3 2.356 → 2.191", "O6–Sn1 2.216 → 2.374", "Zr1–O4 2.297 → 2.214", "O7–Sn1 2.453 → 2.525"], "columns": "atom | place at x = 0, in Å from the defect's middle | move to x = 1, in Å | moments at x = 0 and 1, in μB | Bader charges likewise", "nearest_atoms": ["Sn1 | 0.00 0.00 0.00 | -0.06 -0.02 0.01 | 0.00 0.39 | 2.61 2.10", "O1 | -1.70 1.08 -0.26 | -0.09 0.00 -0.02 | 0.00 0.06 | -1.33 -1.33", "O2 | -1.12 -1.51 0.81 | -0.04 -0.10 0.02 | 0.00 0.06 | -1.33 -1.33", "O3 | 0.70 1.36 1.43 | 0.06 0.15 0.13 | 0.00 0.08 | -1.36 -1.36", "O4 | 1.56 -1.13 -0.87 | 0.11 -0.09 -0.12 | 0.00 0.05 | -1.37 -1.38", "O5 | -0.75 -0.72 -1.85 | -0.01 -0.02 -0.04 | 0.00 0.04 | -1.34 -1.34", "O6 | 1.12 1.51 -1.17 | 0.08 0.07 -0.03 | 0.00 0.04 | -1.38 -1.37", "O7 | 1.22 -1.16 1.78 | 0.03 -0.03 0.04 | 0.00 0.04 | -1.37 -1.37", "Zr1 | 0.45 -2.22 -2.56 | 0.03 0.01 -0.01 | 0.00 0.02 | 2.73 2.72", "Zr2 | 2.71 0.39 -2.15 | -0.01 -0.01 0.01 | 0.00 0.02 | 2.73 2.73", "Zr3 | -0.41 3.00 2.70 | 0.03 -0.01 0.00 | 0.00 0.01 | 2.73 2.73"]}, "curves_in_HSE06": {"columns": "x | Q in u½Å | the cell's energy in eV above its own minimum, of Sn_Zr(0) | of Sn_Zr(-1). Brackets mark a point that the curve leaves out, as one charge's electrons are changing their state there or before it, and a dash one that wasn't obtained.", "points": ["-1.26 | -2.45 | 2.637 | –", "-0.96 | -1.88 | 1.431 | –", "-0.66 | -1.29 | 0.628 | –", "-0.35 | -0.68 | 0.163 | (0.843)", "0.00 | 0.00 | 0.000 | (0.574)", "0.25 | 0.49 | 0.073 | 0.373", "0.50 | 0.97 | 0.278 | 0.180", "0.75 | 1.46 | 0.599 | 0.047", "1.00 | 1.95 | 1.020 | 0.000", "1.43 | 2.79 | 1.961 | 0.148", "1.87 | 3.65 | 3.146 | 0.598", "2.34 | 4.55 | 4.625 | 1.394", "2.84 | 5.52 | 6.431 | 2.593"]}, "host_crystal": {"primitive_cell_Å": ["5.1534 0.0000 -0.0098", "0.0000 5.2249 0.0000", "-0.8617 0.0000 5.2606"], "supercell_matrix": [[-1, -2, -1], [1, -2, 1], [-2, 1, 1]], "nearest_image_Å": 12.5, "means_over_directions_in_r²SCAN": {"optical_permittivity": 4.86, "static_permittivity": 20.1, "mean_longitudinal_optical_phonon_meV": 87}, "masses_of_one_band_and_valley_in_HSE06": {"electron": {"density_of_states": 3.1, "harmonic_mean": 1.4}, "hole": {"density_of_states": 3.3, "harmonic_mean": 2.6}}}, "notes_on_the_results": {"notes_with_values_in_HSE06_unless_they_name_another_method": ["Sn_Zr(-1) is never the lowest charge (a negative U), by at least 0.26 eV: 0 and -2 are equal at 4.37 eV from the valence band's edge."]}, "run_times": ["HSE06 relaxation and search for lower electronic states in our DFT code, 3 runs (144 atoms): 23 s each on one H100.", "HSE06 in our DFT code: both charges' relaxations, the points of both curves, and the searches for lower electronic states (144 atoms): 151 s on one H100.", "HSE06 relaxation of the perfect supercell, and band edges in the primitive cell, in our DFT code (144 atoms): 16 s on one H200.", "HSE06 electron–phonon couplings with the band edges in our DFT code (144 atoms): 128 s on one H100.", "DD-r²SCAN in our DFT code: both charges' relaxations, the points of both curves, and the searches for lower electronic states (144 atoms): 183 s on one H100.", "DD-r²SCAN relaxation of the perfect supercell, and band edges in the primitive cell, in our DFT code (144 atoms): 24 s on one H200.", "HISS in our DFT code: both charges' relaxations, the points of both curves, and the searches for lower electronic states (144 atoms): 198 s on one H100.", "HISS relaxation of the perfect supercell, and band edges in the primitive cell, in our DFT code (144 atoms): 33 s on one H200.", "r²SCAN in our DFT code: both charges' relaxations, the points of both curves, and the searches for lower electronic states (144 atoms): 678 s on 32 vCPUs (AMD EPYC 9755).", "r²SCAN relaxation of the perfect supercell, and band edges in the primitive cell, in our DFT code (144 atoms): 12 s on 32 vCPUs (AMD EPYC)."]}